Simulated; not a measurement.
{"formula": "Ag3(PF6)Br2", "space_group": "C2/m", "property": "elastic stiffness", "method": {"name": "r²SCAN, from the stresses under strains of about 1% with the atoms relaxed, at 0 K", "program": "dft", "known_error": "In our tests of r²SCAN on semiconductors and insulators without moments, the bulk modulus was typically 6% from the measured one (167 crystals), and the shear modulus 4%, mostly too high (57)."}, "notes": ["The constants are the independent ones, in Voigt's notation, with x along a and y in the plane of a and b.", "The first three moduli are a polycrystal's, as Hill's means of Reuss's and Voigt's bounds, and they give the sound speeds and the Debye temperature. The hydrostatic bulk modulus is a single crystal's, in the limit of zero pressure. The minimum conductivity is Cahill's estimate of what vibrations alone would carry in the same solid fully disordered, at high temperature, and isn't the crystal's.", "An elastically stable crystal can still have unstable vibrations.", "The remaining notes are on the crystal's structure and ground state.", "r²SCAN puts Cu's and Ag's filled d levels too high, so such a compound's gap is typically 1 to 2 eV too narrow, and can close."], "values": {"bulk_modulus_GPa": 22.8, "shear_modulus_GPa": 6.8, "young_modulus_GPa": 18.6, "poisson_ratio": 0.36, "elastically_stable": true, "elastic_constants_GPa": {"C11": 46.7, "C12": 26.6, "C13": 15.2, "C22": 31.4, "C23": 19.7, "C33": 27.6, "C44": 10.6, "C55": 4.9, "C66": 8.0, "C15": 3.2, "C25": 3.2, "C35": 4.5, "C46": 0.9}, "density_g_per_cm3": 4.98, "hydrostatic_bulk_modulus_GPa": 20.3, "bulk_modulus_bounds_GPa": [20.3, 25.4], "shear_modulus_bounds_GPa": [5.9, 7.6], "universal_anisotropy_index": 1.7, "bulk_over_shear_modulus": 3.36, "young_moduli_along_x_y_z_GPa": [23.9, 10.8, 13.8], "linear_compressibilities_along_x_y_z_per_TPa": [9.12, 8.2, 32.0], "longitudinal_sound_speed_km_per_s": 2.53, "transverse_sound_speed_km_per_s": 1.17, "mean_sound_speed_km_per_s": 1.32, "debye_temperature_K": 151, "minimum_lattice_thermal_conductivity_W_per_m_K": 0.4}, "structure": {"cell": {"a": 13.484, "b": 6.785, "c": 4.58, "beta": 92.04}, "sites": [["Ag", "2a", 0, 0, 0], ["Ag", "4f", 0.25, 0.25, 0.5], ["P", "2d", 0, 0.5, 0.5], ["Br", "4i", 0.1894, 0, 0.1037], ["F", "4i", 0.4087, 0, 0.7182], ["F", "8j", 0.0554, 0.3306, 0.695]], "relaxed_in": "r²SCAN", "starting_structure": "a calculated one from the Alexandria database"}, "ground_state": {"method": "r²SCAN", "program": "dft", "energy_above_hull_meV_per_atom": 0, "magnetic_order": "none"}, "run_times": {"this_property": ["r²SCAN relaxation in a fixed cell for the elastic constants, 9 runs (12 atoms, 120 k-points): from 6 s (3 steps) to 24 s (1 step) on 16 vCPUs, summing to 2.0 min."]}}